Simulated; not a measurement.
{"formula": "WFe2Ni2", "space_group": "C2/m", "property": "Bader charges", "method": {"name": "r²SCAN, with Bader's analysis of the density", "program": "our DFT code", "known_error": "In our tests on over 100 crystals, our DFT code's and VASP's mean charges of an element differed by 0.01 e in the median, and by about 0.3 e at most, in perchlorates, where our DFT code's match a calculation with all the electrons."}, "notes": ["A Bader charge is not an oxidation state: in a salt it's usually smaller, and in an alloy it also counts how the atoms share the space.", "Our own script averages the atoms' charges, and gives any maximum of the density on a bond between two like atoms of a non-metal or metalloid to those atoms.", "Electrons between the atoms, as in an electride, count as an atom's unless the density has a maximum there.", "The values leave out spin–orbit coupling.", "The remaining notes are on the crystal's structure and ground state.", "r²SCAN puts the magnetic metals Cr, Fe and Co too low in energy beside many of their compounds, so one that has been made can seem unstable, most of all where that element is among its competing phases.", "r²SCAN can give a metal moments that are too large, or that the real one lacks, and can choose the wrong order."], "values": {"mean_charges_e": {"W": 0.44, "Fe": 0.16, "Ni": -0.38}, "mean_basin_volumes_Å3": {"W": 14.7, "Fe": 11.0, "Ni": 11.6}}, "structure": {"cell": {"a": 8.083, "b": 3.58, "c": 5.794, "beta": 134.4}, "sites": [["W", "2a", 0, 0, 0], ["Fe", "4i", 0.407, 0, 0.2114], ["Ni", "4i", 0.1986, 0, 0.5969]], "relaxed_in": "r²SCAN", "starting_structure": "a calculated one from the Alexandria database"}, "ground_state": {"method": "r²SCAN", "program": "our DFT code", "energy_above_hull_meV_per_atom": 168, "magnetic_order": "ferromagnetic"}, "run_times": {"this_property": ["Our DFT code, r²SCAN single point with Bader charges (5 atoms, 1,440 k-points, spin-polarised): 54 s on 16 vCPUs (Intel Xeon)."]}}